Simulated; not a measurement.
{"formula": "CdS", "space_group": "P6_3mc", "property": "the electronic and static permittivities, Born charges and optical vibrations at Γ", "method": {"name": "the dielectric response, starting from the crystal as relaxed in HSEsol", "program": "our DFT code", "run_in": "HSEsol", "as_run": ["Our DFT code calculated the response to a field and the vibrations at Γ by perturbation theory in HSEsol, for the relaxed crystal."], "by_quantity": ["birefringence: HSEsol, of the electrons alone, at long wavelengths; in size", "refractive index: HSEsol, of the electrons alone, at long wavelengths"], "in_general": "Perturbation theory gives the electronic permittivity and, except in most magnets, the Born charges. Where it can't take the ground state's functional, another stands in. Harmonic vibrations give the ions' part. Against measurements, r²SCAN's electronic permittivity was typically 5% off (HSE06's 2%), at worst 31% high or 66% low, and the top frequency 3%. Across 120 crystals, r²SCAN's static permittivity was typically 4% off below 20, and 21% above. Our DFT code gives the electrons' response and force constants. A repeat uses VASP. Our own scripts take slopes where runs give only forces or Berry phases, impose symmetry and sum rules, find the modes, and apply Gonze and Lee's formulas."}, "notes": ["Our DFT code calculated the response to a field and the vibrations at Γ by perturbation theory in HSEsol, for the relaxed crystal."], "structure": {"cell": {"a": 4.122, "c": 6.693}, "sites": [["Cd", "2b", "1/3", "2/3", 0], ["S", "2b", "1/3", "2/3", 0.377]], "relaxed_in": "HSEsol", "starting_structure": "a measured one from the Crystallography Open Database"}, "values": {"electronic_permittivity": 5.22, "static_permittivity": 8.4, "refractive_index": 2.285, "birefringence": 0.015, "lowest_optical_vibration_at_Γ_in_cm⁻¹": 45, "highest_vibration_at_Γ_without_the_longitudinal_shift_in_cm⁻¹": 306, "highest_vibration_at_Γ_with_the_longitudinal_shift_in_cm⁻¹": 306}, "notes_on_the_results": {"notes": ["Electronic permittivity ε∞, with the ions held: 5.20 in the plane of a and b and 5.27 along c, with a mean of 5.22. Well below the gap and above the vibrations, the mean gives a refractive index of 2.285, and the birefringence is 0.015, with the higher index for a field along c.", "Born charges in e, as means over directions: Cd +2.14, S −2.14. For a shift and a field along c they are +2.19 and −2.19.", "Static permittivity, with the ions free and the cell held: 8.23 in the plane of a and b and 8.76 along c, with a mean of 8.41. Of the 3.19 that the ions add to the mean, 2.02 comes from the vibration at 242 cm⁻¹ (kinetic energy 78% S and 22% Cd) and 1.16 from that at 234 cm⁻¹ (78% S and 22% Cd). The polar vibrations' mean frequency, weighted by what each adds and taken over inverse squares, is 239 cm⁻¹.", "Optical vibrations at Γ, without the longitudinal shift, in cm⁻¹: 45 (×2), 138, 234*, 242* (×2), 256 (×2), 306. Those marked * are infrared-active. The lowest one's kinetic energy is 83% Cd and 17% S, and the highest one's 97% S. With the field that a long polar wave brings, the polar vibrations reach 305 cm⁻¹ at most, so the highest frequency is still the 306 of one that isn't polar."]}, "run_times": {"this_calculation": ["Our DFT code, HSEsol DFPT Γ-point phonons with their ground state (4 atoms, 196 k-points): 2.6 min on 16 vCPUs (Intel Xeon).", "Our DFT code, HSEsol single point (4 atoms, 75 k-points): 20 s on 16 vCPUs (Intel Xeon).", "Our DFT code, HSEsol DFPT permittivity and Born charges with their ground state (4 atoms, 75 k-points, 600-point k-mesh for the field's response in a reduced basis, 18-point k-mesh for the exact exchange in that response): 2.3 min on 16 vCPUs (Intel Xeon).", "Together these used 83 vCPU-minutes."]}}